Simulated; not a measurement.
{"formula": "La2ZnSnS5", "space_group": "Cmc2_1", "property": "Seebeck coefficient against doping and temperature", "of": {"carriers": "holes"}, "method": {"name": "Boltzmann equation at a constant relaxation time, on HSE06's bands with spin–orbit coupling, as our own script fitted them to its levels and r²SCAN's", "program": "The DFT code and BoltzTraP2 26.3.1", "known_error": "In our tests on 16 doped crystals with gaps under 1 eV in r²SCAN, it missed 66 measured coefficients by 20 μV/K in the median, and nine in ten by under 70. Our checks add no k-points between the lines that a note describes, so a value can occasionally be off by several times what they show, above all where many bands cross near an edge, as in a supercell."}, "notes": ["Each mass is that of one parabolic band with as many holes and the same conductivity or Seebeck coefficient. Those are of the holes alone, and count the undoped crystal's own among them.", "The values without an axis are for grains of all orientations side by side.", "While one sign of carrier conducts, the coefficient depends on how the relaxation time changes with energy, and not on its length. The second set of values has scattering in proportion to the density of states, which in doped crystals missed measurements by more, nearly always falling short, and sometimes had the wrong sign.", "The highest power factor is sought among the dopings of 10¹⁷ to 10²¹ per cm³ that give the coefficient the carriers' own sign, and leave the Fermi level within 0.5 eV of the gap.", "Doping only moves the Fermi level in the static crystal's bands, which is crude at 10²¹ per cm³. Phonon drag and polarons are left out, and whether the crystal can be so doped or so heated isn't calculated."], "caution": "Some of these results are doubtful; see the notes after them.", "values": {"net_doping_per_cm3": [1e+18, 1e+19, 1e+20, 1e+21], "seebeck_coefficient_microvolt_per_K": {"300 K": [528, 332, 155, 56], "600 K": [636, 439, 249, 101], "900 K": [637, 499, 305, 132]}, "seebeck_coefficient_with_scattering_by_density_of_states_microvolt_per_K": {"300 K": [466, 271, 98, 1], "600 K": [559, 362, 172, 33], "900 K": [494, 421, 229, 71]}, "seebeck_coefficient_by_axis_microvolt_per_K": {"a": {"300 K": [526, 330, 153, 39], "600 K": [624, 426, 235, 74], "900 K": [569, 477, 283, 103]}, "b": {"300 K": [526, 330, 153, 69], "600 K": [642, 444, 256, 119], "900 K": [678, 513, 319, 148]}, "c": {"300 K": [530, 334, 158, 59], "600 K": [642, 444, 254, 104], "900 K": [655, 505, 311, 135]}}, "conductivity_over_relaxation_time_1e18_per_ohm_m_s": {"300 K": [0.033, 0.32, 3.0, 22], "600 K": [0.027, 0.27, 2.6, 19], "900 K": [0.023, 0.22, 2.1, 17]}, "conductivity_over_relaxation_time_by_axis_1e18_per_ohm_m_s": {"a": {"300 K": [0.031, 0.31, 2.9, 19], "600 K": [0.025, 0.25, 2.3, 15], "900 K": [0.02, 0.19, 1.8, 13]}, "b": {"300 K": [0.029, 0.29, 2.7, 19], "600 K": [0.024, 0.24, 2.3, 19], "900 K": [0.021, 0.2, 2.0, 17]}, "c": {"300 K": [0.037, 0.37, 3.5, 27], "600 K": [0.032, 0.32, 3.1, 24], "900 K": [0.028, 0.27, 2.6, 21]}}, "undoped_seebeck_coefficient_microvolt_per_K": {"600 K": null, "900 K": -110}, "undoped_seebeck_coefficient_with_scattering_by_density_of_states_microvolt_per_K": {"600 K": -427, "900 K": -399}, "undoped_seebeck_coefficient_by_axis_microvolt_per_K": {"a": {"600 K": -362, "900 K": -344}, "b": {"600 K": 206, "900 K": 180}, "c": {"600 K": null, "900 K": null}}, "undoped_conductivity_over_relaxation_time_1e18_per_ohm_m_s": {"600 K": 0.00014, "900 K": 0.0088}, "undoped_conductivity_over_relaxation_time_by_axis_1e18_per_ohm_m_s": {"a": {"600 K": 0.00018, "900 K": 0.011}, "b": {"600 K": 0.0001, "900 K": 0.0059}, "c": {"600 K": 0.00015, "900 K": 0.0093}}, "undoped_carriers_of_each_sign_per_cm3": {"600 K": 2400000000000000.0, "900 K": 1.7e+17}, "fermi_level_below_the_valence_band_top_eV": {"300 K": [-0.09, -0.03, 0.05, 0.21], "600 K": [-0.25, -0.13, 0.0, 0.18], "900 K": [-0.44, -0.26, -0.07, 0.15]}, "conductivity_mass_in_electron_masses": {"300 K": [0.87, 0.87, 0.93, 1.3], "600 K": [1.1, 1.1, 1.1, 1.5], "900 K": [1.3, 1.3, 1.3, 1.6]}, "seebeck_mass_in_electron_masses": {"300 K": [1.3, 1.3, 1.4, 1.9], "600 K": [1.5, 1.5, 1.6, 1.8], "900 K": [1.6, 1.6, 1.6, 1.7]}, "highest_power_factor_over_relaxation_time_1e10_W_per_m_K2_s": {"300 K": 7.5, "600 K": 21, "900 K": 31}, "doping_at_that_power_factor_per_cm3": {"300 K": 2e+20, "600 K": 5e+20, "900 K": 6e+20}, "seebeck_coefficient_at_that_power_factor_microvolt_per_K": {"300 K": 120, "600 K": 138, "900 K": 166}, "gap_of_these_bands_eV": 1.09}, "structure": {"cell": {"a": 4.027, "b": 17.58, "c": 11.782}, "sites": [["La", "4a", 0, 0.1093, 0], ["La", "4a", 0, 0.1255, 0.38], ["Zn", "4a", 0, 0.4478, 0.2332], ["Sn", "4a", 0, 0.2056, 0.6729], ["S", "4a", 0, 0.0409, 0.6325], ["S", "4a", 0, 0.2869, 0.004], ["S", "4a", 0, 0.3255, 0.3396], ["S", "4a", 0, 0.3623, 0.6848], ["S", "4a", 0, 0.4937, 0.9102]], "relaxed_in": "r²SCAN", "starting_structure": "a calculated one from the Alexandria database"}, "ground_state": {"method": "r²SCAN", "program": "dft", "energy_above_hull_meV_per_atom": 83, "magnetic_order": "none"}, "notes_on_the_results": {"notes": ["The bands are r²SCAN's, corrected by a fit to HSE06's own levels at 36 k-points. Near the edges the fit misses a point that is left out of it by about 2 meV, on average.", "The bands have a gap of 1.09 eV, against a gap of 0.80 eV in r²SCAN with spin–orbit coupling. HSE06 places f bands only roughly, so these results would be unreliable if the narrow f bands of La lay near a band edge, which this calculation doesn't tell.", "Within 0.3 eV of their top, the valence bands have maxima at a point near k = (0.27, 1, 0) (2 valleys). Here k is in the reciprocal axes of the conventional cell. Valleys with a barrier of under 15 meV between them count as one. Where two bands cross, the interpolation can make the crossing look like a valley.", "The sums count the calculated bands' states within 1.2 eV of the band edges, with BoltzTraP2's limit on the Fermi function's argument (fd._FD_XMAX) set to 60. For the second set, our script finds the mean squared velocity at each energy in bins of 0.005 meV, on up to eight randomly shifted k-meshes.", "BoltzTraP2 interpolated the bands from 333 k-points that symmetry leaves distinct, and misses further points near the edges by about 1 meV. The crystal's lattice planes lie up to 11.8 Å apart, so each k-point near a band edge was put on a line of 12 across the zone, at right angles to those planes. As a check, the sums were repeated with lines of half as many, and with a Fourier series that is smoother from one line to the next, each time with other random shifts. That changes the given tables of Seebeck coefficients and conductivities by 5% or less, with a coefficient's size taken as at least 86 μV/K and at most 500. Any that it changes by over 5%, or doesn't give, is null, as is an axis's coefficient wherever its conductivity is. So is any mass or power factor that rests on one, or itself changes by over 10%, or whose best doping isn't settled.", "The undoped crystal's own electrons and holes change the coefficient by 10 μV/K or more up to 10¹⁸ per cm³ at 900 K, and the second set's often at heavier doping and lower temperature too. Those values hang on the gap, and on giving electrons and holes the same relaxation time.", "The undoped values hang on the gap, and the coefficient above all on the assumption that electrons and holes have the same relaxation time. At 600 K they hold only for a perfect crystal, since a real one's defects can outnumber so few carriers. At 300 K so few carriers cross the gap that they aren't given.", "The remaining notes are on the crystal's structure and ground state.", "At its size, the gap in r²SCAN is typically 20 to 40% too narrow, by our tests, and can be under half the real one."]}, "run_times": {"this_property": ["r²SCAN+SOC single point with band energies, 6 runs (18 atoms, 81 k-points): from 33 s (bands at 6 k-points) to 3.5 min (bands at 74 k-points) on 16 vCPUs (Intel Xeon), summing to 8.8 min.", "Gaussian-process model of a hybrid's correction to the bands, 3 runs: 1 to 2 s each on 4 vCPUs (Intel Xeon), summing to 4 s.", "HSE06+SOC single point with band energies, 2 runs (18 atoms, 10 k-points, light settings): 5.2 min (bands at 12 k-points) and 5.8 min (bands at 18 k-points) on 32 vCPUs (Intel Xeon).", "r²SCAN+SOC single point with band energies, 3 runs (18 atoms, 81 k-points, bands at 68 k-points): 1.9 to 5.8 min each on 16 vCPUs (Intel Xeon), summing to 14 min.", "BoltzTraP2, band interpolation and Boltzmann transport, 3 runs (18 atoms, 14 bands): from 10 s to 10 s (both of those: 333 irreducible k-points) on 4 vCPUs (AMD EPYC), summing to 30 s.", "BoltzTraP2, band interpolation and search for valleys (18 atoms, 14 bands, 135 irreducible k-points): 4 s on 4 vCPUs (AMD EPYC).", "Together these used 12 vCPU-hours."]}}